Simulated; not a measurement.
{"formula": "Ag7SnSe6", "space_group": "R3", "property": "Mössbauer parameters", "of": {"nucleus": "119Sn"}, "method": {"name": "r²SCAN", "program": "dft", "known_error": "In our tests its isomer shifts missed 27 measured ones by 0.12 mm/s on average, and its splittings were typically a quarter off, and too large for tin(II)."}, "notes": ["The parameters are for atoms at rest. Velocities are for the γ ray of 23.87 keV. The splitting has the sign of eQVzz, for the excited level's tabulated quadrupole moment Q of −132 mb (Stone, IAEA, INDC(NDS)-0833, 2021).", "The isomer shift is against CaSnO₃ or SnO₂, from the density at the nucleus by a straight line that is fitted to the measured shifts of 27 sites. How well it ranks similar crystals hasn't been tested.", "Spin–orbit coupling is left out, which can move the gradients at and beside Sn. In our tests it moved some heavy elements' by next to nothing, and Bi's in Bi₂Se₃ by over half."], "caution": "The crystal's structure or ground state is in some doubt; see the notes after the results.", "values": {"sites": {"Sn": {"isomer_shift_mm_per_s": 1.84, "quadrupole_splitting_mm_per_s": 0.06, "Vzz_1e21_V_per_m2": -0.66, "asymmetry": 0, "Vzz_axis": "along c"}}}, "structure": {"cell": {"a": 7.32, "c": 20.405}, "sites": [["Ag", "3a", 0, 0, 0], ["Ag", "9b", -0.0038, 0.7629, 0.458], ["Ag", "9b", 0.0033, 0.2395, 0.8845], ["Sn", "3a", 0, 0, 0.6689], ["Se", "9b", 0.0626, 0.7291, 0.258], ["Se", "9b", 0.0642, 0.3312, 0.7463]], "relaxed_in": "r²SCAN", "starting_structure": "a calculated one from the Alexandria database"}, "ground_state": {"method": "r²SCAN", "program": "dft", "energy_above_hull_meV_per_atom": 80, "magnetic_order": "none"}, "notes_on_the_results": {"notes": ["By Löwdin's projections, Sn's valence shell holds 1.36 s and 2.01 p electrons, of which the p orbital along the axis of Vzz holds 0.68 electrons, and the two across it 0.67 each on average. These counts move charge from anions to cations, so they compare only between sites with like neighbours, and to about 0.03 electron. In our tests an imbalance of under 0.2 electron followed the gradient poorly. In a few test crystals an s electron was worth about +3.6 mm/s of shift, and a p electron −0.4.", "The remaining notes are on the crystal's structure and ground state.", "The crystal's relaxation moved far from the starting structure."]}, "run_times": {"this_property": ["r²SCAN single point with electric field gradients, 2 runs (14 atoms): 25 s (324 k-points) and 54 s (9×9×9 k-mesh) on 16 vCPUs (Intel Xeon).", "r²SCAN single point (14 atoms, 324 k-points): 45 s on 16 vCPUs (Intel Xeon).", "Together these used 33 vCPU-minutes."]}}